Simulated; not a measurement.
{"formula": "Mg4ZnIn5", "space_group": "P-1", "property": "Bader charges", "method": {"name": "r²SCAN, with Bader's analysis of the density", "program": "our DFT code", "known_error": "In our tests on over 100 crystals, our DFT code's and VASP's mean charges of an element differed by 0.01 e in the median, and by about 0.3 e at most, in perchlorates, where our DFT code's match a calculation with all the electrons."}, "notes": ["Sites are numbered by element in the order of the structure's list, and are given only where an element's atoms differ by 0.05 e or more.", "A Bader charge is not an oxidation state: in a salt it's usually smaller, and in an alloy it also counts how the atoms share the space.", "Our own script averages the atoms' charges, and gives any maximum of the density on a bond between two like atoms of a non-metal or metalloid to those atoms.", "Electrons between the atoms, as in an electride, count as an atom's unless the density has a maximum there."], "values": {"mean_charges_e": {"Mg": 1.43, "Zn": -0.65, "In": -1.02}, "charges_of_unlike_sites_e": {"In1": -0.48, "In2": -1.14, "In3": -1.15}, "mean_basin_volumes_Å3": {"Mg": 8.1, "Zn": 24.5, "In": 33.1}}, "structure": {"cell": {"a": 5.492, "b": 6.234, "c": 7.094, "alpha": 76.66, "beta": 75.18, "gamma": 74.18}, "sites": [["Mg", "2i", 0.2011, 0.2996, 0.6062], ["Mg", "2i", 0.3964, 0.1075, 0.1909], ["Zn", "1a", 0, 0, 0], ["In", "1c", 0, 0.5, 0], ["In", "2i", 0.2029, 0.8121, 0.608], ["In", "2i", 0.3836, 0.615, 0.2056]], "relaxed_in": "r²SCAN", "starting_structure": "a calculated one from the Alexandria database"}, "ground_state": {"method": "r²SCAN", "program": "our DFT code", "energy_above_hull_meV_per_atom": 50, "magnetic_order": "none"}, "run_times": {"this_property": ["Our DFT code, r²SCAN single point with Bader charges (10 atoms, 420 k-points): 22 s on 16 vCPUs (AMD EPYC)."]}}